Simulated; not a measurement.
{"formula": "LaCoIr", "space_group": "C2/m", "property": "relaxed structure and formation energy", "method": {"name": "r²SCAN", "program": "dft", "known_error": "On magnetic metals in our tests, it missed measured formation enthalpies by 0.08 eV per atom and volumes by 2% on average. Its competing phases and elements may have used any of our builds. Put on one zero, their energies agreed within 0.13 meV per atom in nine of ten, but about one magnetic run in fifty ended in another state."}, "notes": ["A learned potential took the relaxation's first steps, and DFT finished it. No distortion of lower symmetry was looked for, except any that an order of spins or orbitals brings, so the crystal may be unstable against one.", "The values with spin–orbit coupling rest on a further run, with no atom moved and the spins started along c. All the others leave it out.", "The hull is built from a list of measured and predicted phases of these elements, in the same method. Most of those were relaxed by a learned potential and then loosely by DFT, which in a few left the potential's cell as it was.", "In our tests the cohesive energies of 22 transition metals missed by 0.4 eV per atom on average, and a compound carries its elements' errors in proportion.", "The states at the Fermi level are averaged over about 0.1 eV.", "A label such as Ir1 counts that element's sites, in the structure's order.", "The formation energy is relative to double hcp La, ferromagnetic fcc Co (lower in r²SCAN than its usual form) and fcc Ir.", "Our list of phases has no other structure of this formula, so none was compared.", "r²SCAN puts the magnetic metals Cr, Fe and Co too low in energy beside many of their compounds, so one that has been made can seem unstable, most of all where that element is among its competing phases. In our tests, the formation energies of CoSb, Co₂P, Zr₂Co, HfCo₂, FeGe, FeSi and Cr₃Si lay about 0.1 to 0.2 eV per atom above measured ones, but those of Pt's alloys with Cr or Fe (CrPt₃, FePt, FePt₃ and Fe₃Pt) lay about as far below.", "r²SCAN can give a metal moments that are too large, or that the real one lacks, and can choose the wrong order."], "caution": "Some of these results are doubtful; see the notes after them.", "structure": {"cell": {"a": 9.134, "b": 5.057, "c": 5.637, "beta": 123.44}, "sites": [["La", "4i", 0.3783, 0, 0.6369], ["Co", "4e", 0.25, 0.25, 0], ["Ir", "2a", 0, 0, 0], ["Ir", "2c", 0, 0, 0.5]], "relaxed_in": "r²SCAN", "before_relaxation": {"source": "a calculated one from the Alexandria database", "space_group": "Imma", "cell": {"a": 5.197, "b": 5.518, "c": 7.487}, "sites": [["La", "4e", 0, 0.25, 0.6218], ["Co", "4c", 0.25, 0.25, 0.25], ["Ir", "4a", 0, 0, 0]]}}, "values": {"formation_energy_eV_per_atom": -0.424, "energy_above_hull_meV_per_atom": 109, "cohesive_energy_eV_per_atom": 5.68, "band_gap_eV": 0.0, "states_at_fermi_level_per_eV_per_atom": 0.47, "unenhanced_sommerfeld_coefficient_mJ_per_K2_per_mol_of_atoms": 1.12, "density_g_per_cm3": 11.92, "volume_Å3_per_atom": 18.11, "magnetic_order": "antiferromagnetic", "kind_of_order_is_decided_in_this_method": true, "net_moment_μB_per_formula_unit": 0.0, "formation_energy_with_spin_orbit_eV_per_atom": -0.416, "band_gap_with_spin_orbit_eV": 0.0, "states_at_fermi_level_with_spin_orbit_per_eV_per_atom": 0.52, "dimensions_of_bonding": 3, "is_polar": false, "nearest_neighbours_Å": {"Co–Co": 2.53, "Co–Ir": 2.61, "La–Ir": 3.03}, "neighbours": {"La": "6 Ir at 3.03 to 3.34 Å, 6 Co (2 at 3.11, 2 at 3.13 and 2 at 3.35 Å) and 4 La (2 at 3.21, 1 at 3.33 and 1 at 3.42 Å)", "Co": "2 Co at 2.53 Å, 4 Ir (2 at 2.61 and 2 at 2.77 Å) and 6 La (2 at 3.11, 2 at 3.13 and 2 at 3.35 Å) [icosahedron]", "Ir1": "4 Co at 2.61 Å, 2 Ir at 2.82 Å and 6 La (4 at 3.05 and 2 at 3.34 Å) [icosahedron]", "Ir2": "4 Co at 2.77 Å, 2 Ir at 2.82 Å and 6 La (4 at 3.03 and 2 at 3.10 Å) [icosahedron]"}, "lowest_mixture_of_other_formulas": [{"formula": "LaIr", "space_group": "P6_3/mmc", "share_of_atoms": 0.667, "formation_energy_eV_per_atom": -0.8, "structure_is_from": "Alexandria"}, {"formula": "Co", "share_of_atoms": 0.333}], "energy_above_that_mixture_meV_per_atom": 109}, "notes_on_the_results": {"notes": ["The crystal's relaxation began in space group Imma with 6 atoms in the primitive cell, and didn't keep that symmetry.", "Against the structure on which the magnetic orders were first compared, the lowest one's relaxation strains the crystal by up to 5.2% and shifts atoms by up to 0.05 Å."]}, "run_times": {"relaxation_and_ground_state": ["The learned potential PET-OMat, first guess at the structure, which DFT may not use (6 atoms): 9 s on 4 vCPUs (AMD EPYC).", "r²SCAN single point, 7 runs (6 atoms): from 8 s (400 k-points, light settings) to 27 s (800 k-points, spin-polarised) on 4 vCPUs (AMD EPYC), summing to 1.7 min.", "r²SCAN single point, 11 runs (spin-polarised): from 13 s (6 atoms, 10×10×10 k-mesh) to 37 s (12 atoms, 500 k-points) on 16 vCPUs (AMD EPYC), summing to 4.0 min.", "r²SCAN relaxation, 4 runs (spin-polarised): from 13 s (6 atoms, 7×7×7 k-mesh, 7 steps) to 66 s (12 atoms, 192 k-points, 10 steps) on 16 vCPUs (AMD EPYC), summing to 1.9 min.", "r²SCAN single point with band energies (12 atoms, 500 k-points, bands at 308 k-points, spin-polarised): 57 s on 16 vCPUs (AMD EPYC).", "r²SCAN single point with density of states (12 atoms, 100 k-points, 800-point k-mesh for the density of states, spin-polarised): 25 s on 16 vCPUs (AMD EPYC).", "r²SCAN+SOC single point with density of states (12 atoms, 100 k-points, 800-point k-mesh for the density of states): 1.9 min on 16 vCPUs (AMD EPYC).", "Together these used 2.6 vCPU-hours."]}}